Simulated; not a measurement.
{"series": "Ta(N(CH3)2)2* → Ta(CH3NCH2)(N(CH3)2)* + H*, on the clean faces of conductors", "what_changes": "the face", "about": "These values are gathered from the members' own records, and the series may have further members that aren't given here. A pair of members is compared in the methods that have both. The methods disagree on it if two put it in opposite orders, each by more than any stated margin, and it's otherwise too close to tell if one is within that margin. Signs are counted likewise. A percentage is null where the mean size is within the margin. Agreement between methods doesn't show that they're right.", "quantities": [{"quantity": "the reaction's energy, in eV", "methods_and_checks": ["Plane-wave PAW DFT. rev-vdW-DF2 made the structures and vibrations, from starts that learned potentials proposed, and r²SCAN+rVV10, optB88-vdW and RPBE are single points on those structures. optB88-vdW is close kin to rev-vdW-DF2, so their agreement shows little, and RPBE has no dispersion, so it binds large fragments too weakly. A star marks what is adsorbed. Each fragment is alone in its cell on a clean face, where a film that grows is crowded and rough. Energies are electronic, with no zero-point energy unless they say so. Against 9 binding energies of H, O and small molecules on Ru, Rh and Ir, derived from measurements, the mean absolute error was 0.33 eV (29% of the mean size) in rev-vdW-DF2, 0.49 (43%) in r²SCAN+rVV10, 0.33 (29%) in optB88-vdW and 0.29 (25%) in RPBE. In rev-vdW-DF2, all of them were too strong. RPBE's error is mostly that of NH₃ and two alkanes, which it binds too weakly or not at all. In rev-vdW-DF2, 7 differences between them of over 0.2 eV (0.61 on average) were 25% off, and 100% had the right sign. So rev-vdW-DF2 missed our pass mark (0.2 eV and 25%, with differences under 50% off and 85% right in sign). Trends between faces are barely tested. No measured case had a halogen, a precursor or a large ligand, or was on Mo or a compound. In all 26 whole reactions that were checked against tabulated enthalpies (of metal halides, carbonyls and RuO₄), all four methods put the way from the gaseous precursor to the film too far uphill, by a mean 1.6 to 1.9 eV a molecule (47% to 57% of the mean size). Their spread doesn't show this error, and how it's shared among the steps is unknown."], "members": [{"member": "Al₃Ta(110)", "rev-vdW-DF2": 0.0, "r²SCAN+rVV10": -0.01, "optB88-vdW": -0.01, "RPBE": 0.04}, {"member": "TaSi₂(10-12)", "rev-vdW-DF2": 0.04, "r²SCAN+rVV10": 0.02, "optB88-vdW": 0.1, "RPBE": 0.4}, {"member": "ε-TaN(10-11)", "rev-vdW-DF2": -0.95, "r²SCAN+rVV10": -0.99, "optB88-vdW": -0.97, "RPBE": -0.63}], "agreement": {"margin": 0.05, "all methods but RPBE": {"on_each_member's_sign": {"agree": 1, "disagree": 0, "too_close_to_tell": 2}, "on_each_pair's_order": {"agree": 2, "disagree": 0, "too_close_to_tell": 1}}, "all methods": {"on_each_member's_sign": {"agree": 1, "disagree": 0, "too_close_to_tell": 2}, "on_each_pair's_order": {"agree": 2, "disagree": 0, "too_close_to_tell": 1}}, "r²SCAN+rVV10 against rev-vdW-DF2": {"on_each_member's_sign": {"agree": 1, "disagree": 0, "too_close_to_tell": 2}, "on_each_pair's_order": {"agree": 2, "disagree": 0, "too_close_to_tell": 1}, "mean_difference": -0.0233, "mean_absolute_difference_as_percent_of_the_mean_size": 7.1, "mean_absolute_difference_in_changes_between_members_as_percent_of_their_mean_size": 3.0}, "optB88-vdW against rev-vdW-DF2": {"on_each_member's_sign": {"agree": 1, "disagree": 0, "too_close_to_tell": 2}, "on_each_pair's_order": {"agree": 2, "disagree": 0, "too_close_to_tell": 1}, "mean_difference": 0.01, "mean_absolute_difference_as_percent_of_the_mean_size": 9.1, "mean_absolute_difference_in_changes_between_members_as_percent_of_their_mean_size": 8.1}, "RPBE against rev-vdW-DF2": {"on_each_member's_sign": {"agree": 1, "disagree": 0, "too_close_to_tell": 2}, "on_each_pair's_order": {"agree": 2, "disagree": 0, "too_close_to_tell": 1}, "mean_difference": 0.24, "mean_absolute_difference_as_percent_of_the_mean_size": 72.7, "mean_absolute_difference_in_changes_between_members_as_percent_of_their_mean_size": 32.3}}}, {"quantity": "the barrier, as the rise from the reactants to the highest of them, the top and the products, in eV", "methods_and_checks": ["Plane-wave PAW DFT. rev-vdW-DF2 made the structures and vibrations, from starts that learned potentials proposed, and r²SCAN+rVV10, optB88-vdW and RPBE are single points on those structures. optB88-vdW is close kin to rev-vdW-DF2, so their agreement shows little, and RPBE has no dispersion, so it binds large fragments too weakly. A star marks what is adsorbed. Each fragment is alone in its cell on a clean face, where a film that grows is crowded and rough. Energies are electronic, with no zero-point energy unless they say so. Against 15 barriers of small molecules on Ru, Rh, Ir and NiAl, derived from measurements (three are those of functionals that match molecular beams, one of them RPBE), the mean absolute error was 0.41 eV (46% of the mean size) in rev-vdW-DF2, 0.50 (55%) in r²SCAN+rVV10, 0.35 (39%) in optB88-vdW and 0.16 (18%) in RPBE. On average rev-vdW-DF2 put the 7 from the gas 0.56 eV (77%) too low, the 5 splittings on the surface 0.29 eV (31%) too low and the 3 recombinations 0.28 eV (22%) too high. In rev-vdW-DF2, 29 differences between them of over 0.2 eV (0.87 on average) were 58% off, and 86% had the right sign. So rev-vdW-DF2 missed our pass mark (0.2 eV and 25%, with differences under 50% off and 85% right in sign). RPBE met it. Trends between faces are barely tested. No measured case had a halogen, a precursor or a large ligand, or was on Mo or a silicide. In all 26 whole reactions that were checked against tabulated enthalpies (of metal halides, carbonyls and RuO₄), all four methods put the way from the gaseous precursor to the film too far uphill, by a mean 1.6 to 1.9 eV a molecule (47% to 57% of the mean size). Their spread doesn't show this error, and how it's shared among the steps is unknown."], "members": [{"member": "Al₃Ta(110)", "rev-vdW-DF2": 0.28, "r²SCAN+rVV10": 0.25, "optB88-vdW": 0.36, "RPBE": 0.37}, {"member": "TaSi₂(10-12)", "rev-vdW-DF2": 1.19, "r²SCAN+rVV10": 1.26, "optB88-vdW": 1.28, "RPBE": 1.36}, {"member": "ε-TaN(10-11)", "rev-vdW-DF2": 0.44, "r²SCAN+rVV10": 0.5, "optB88-vdW": 0.43, "RPBE": 0.69}], "agreement": {"margin": 0.05, "all methods but RPBE": {"on_each_member's_sign": {"agree": 3, "disagree": 0}, "on_each_pair's_order": {"agree": 3, "disagree": 0}}, "all methods": {"on_each_member's_sign": {"agree": 3, "disagree": 0}, "on_each_pair's_order": {"agree": 3, "disagree": 0}}, "r²SCAN+rVV10 against rev-vdW-DF2": {"on_each_member's_sign": {"agree": 3, "disagree": 0}, "on_each_pair's_order": {"agree": 3, "disagree": 0}, "mean_difference": 0.0333, "mean_absolute_difference_as_percent_of_the_mean_size": 8.4, "mean_absolute_difference_in_changes_between_members_as_percent_of_their_mean_size": 11.0}, "optB88-vdW against rev-vdW-DF2": {"on_each_member's_sign": {"agree": 3, "disagree": 0}, "on_each_pair's_order": {"agree": 3, "disagree": 0}, "mean_difference": 0.0533, "mean_absolute_difference_as_percent_of_the_mean_size": 9.4, "mean_absolute_difference_in_changes_between_members_as_percent_of_their_mean_size": 11.0}, "RPBE against rev-vdW-DF2": {"on_each_member's_sign": {"agree": 3, "disagree": 0}, "on_each_pair's_order": {"agree": 3, "disagree": 0}, "mean_difference": 0.17, "mean_absolute_difference_as_percent_of_the_mean_size": 26.7, "mean_absolute_difference_in_changes_between_members_as_percent_of_their_mean_size": 17.6}}}]}